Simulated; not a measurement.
{"formula": "SiC", "space_group": "P6_3mc", "property": "point defect", "of": {"defect": "P on C's site"}, "method": {"name": "HSE06 supercell at one k-point, with the atoms relaxed from where r²SCAN left them after a search in PBEsol, and corrected for its size, with r²SCAN's changes of energy in a larger supercell of 156 atoms", "program": "VASP 6.6.1, with our DFT code for the band gap and the permittivities, and pydefect 0.10.1 for the correction", "known_error": "Twenty donors' levels were 0.13 eV from measured ones on average, but the eight deeper than 0.1 eV were 0.3 off and the worst 1.2; those tests had no larger supercell and no relaxation in the hybrid."}, "notes": ["Charges from +1 to −1 were calculated, in a supercell of 64 atoms whose images lie 9.6 Å apart. There, at one mean-value k-point, away from Γ, VASP relaxed nine defect structures with PBEsol, and then, with r²SCAN, the best at each charge that the defect held. A relaxation stops, often at its first step in the second functional, once it is predicted to gain under 4 meV more in the first or 8 meV in the second, and that gain is counted. One that runs out of steps may have up to 50 meV left. The size correction (after Kumagai and Oba) uses a static permittivity of 9.6 to 10.7 by axis.", "A DX centre isn't ruled out, since the search has missed that deep state of charge −1 in other such donors. Only the nearest neighbours are listed, so longer bonds may be left out.", "The remaining notes are on the crystal's structure and ground state.", "The gap in r²SCAN is typically 20 to 30% too narrow, by our tests."], "caution": "Some of these results are doubtful; see the notes after them.", "structure": {"cell": {"a": 3.075, "c": 5.048}, "sites": [["Si", "2b", "1/3", "2/3", 0], ["C", "2b", "1/3", "2/3", 0.3758]], "relaxed_in": "r²SCAN", "starting_structure": "a measured one from the Crystallography Open Database"}, "values": {"host_band_gap_eV": 3.16, "stable_charges": [1, 0], "further_charges_may_be_stable": true, "transition_levels": [{"charges": "+1/0", "above_valence_band_eV": 3.11, "below_conduction_band_eV": 0.05, "kind": "shallow donor"}]}, "measured": ["Measured on SiC (6H, P63mc): defect level below the conduction band 80 meV (for P, donor, shallowest level).", "Measured on SiC (phase not stated): defect level below the conduction band 120 meV, or 0.12 eV (for P, donor, cubic site).", "Measured on SiC (6H, P63mc): defect level below the conduction band 80 meV (for P, donor, hexagonal site).", "Measured on SiC (6H, P63mc): defect level below the conduction band 81.8 meV (for P, donor, one of three levels).", "Measured on SiC (phase not stated): defect level below the conduction band 60 meV, or 0.06 eV (for P, donor, hexagonal site).", "Measured on SiC (6H, P63mc): defect level below the conduction band 0.07 eV (for P, donor, one of two levels)."], "ground_state": {"method": "r²SCAN", "program": "our DFT code", "energy_above_hull_meV_per_atom": 0, "magnetic_order": "none"}, "notes_on_the_results": {"notes": ["VASP then relaxed the perfect cell and three of the defect's structures in HSE06, on the same lattice. The perfect cell's atoms hardly moved. The valence-band top is the perfect cell's highest level, moved by r²SCAN's step from its k-point to the true top, and the gap of 3.2 eV is HSE06's by our DFT code.", "With r²SCAN, VASP also relaxed the states that are stable or nearly so in a larger supercell, of 156 atoms whose images lie 12.2 Å apart, and corrected them likewise. That changed their energies by −0.07 eV at +1 and −0.06 eV at 0. HSE06 wasn't run in that cell, and its energies at those charges are given the same changes.", "As the Fermi level rises through the gap, the defect's charge goes from +1 to 0. (+1/0) is shallow: no deeper state of its electron was found, and a hydrogen-like model with a calculated band mass of 0.35 free-electron masses binds it by roughly 0.048 eV. No negative state was found to be stable in the gap (though the crossing (+1/−1) lies only 0.30 eV inside the conduction band).", "Counting from the valence-band top, the study from r²SCAN's energies, in the same gap, has (+1/0) shallow, about 0.048 eV from the conduction-band bottom by a hydrogen-like model.", "At a charge of +1, it has 4 Si at 2.15 Å, where C had 4 Si at 1.89 Å.", "The defect's own relaxation in HSE06 gained 0.00 eV at +1, 0.00 eV at 0 and 0.00 eV at −1.", "A shallow level's depth isn't the hybrid's own, since the model takes its mass and permittivity from the study in r²SCAN. HSE06 often makes so wide a gap too narrow, by a few tenths of an eV or, in the widest, by over 2 eV, so levels may lie further from one edge or both than is given, and one just inside the true gap may be missed.", "Another form of this crystal is 4 meV per atom lower, so this one may be unstable to a distortion that this supercell can't hold.", "The remaining notes are on the crystal's structure and ground state.", "Another structure of this formula is level with the crystal within the error of its estimate. The estimate rests on a stored DFT result in VASP's r²SCAN, shifted by a fit to the scale of our DFT code's r²SCAN. Only the shift depends on a structure that a learned potential relaxed."]}, "run_times": {"this_property": ["Our DFT code, r²SCAN single point (4 atoms, 320 k-points): 3 s on 4 vCPUs (AMD EPYC).", "Our DFT code, HSE06 single point with band energies (4 atoms, 320 k-points, bands at 1 k-point): 7 s on 16 vCPUs (AMD EPYC).", "Our DFT code, r²SCAN single point with band energies (4 atoms, 600 k-points, bands at 4 k-points): 3 s on 4 vCPUs (AMD EPYC).", "Our DFT code, r²SCAN DFPT Γ-point phonons, permittivity and Born charges with their ground state (4 atoms, 320 k-points, 320-point k-mesh for the density and further k-points of its own for the field's response): 12 s on 4 vCPUs (AMD EPYC).", "pydefect, finite-size charge corrections, 11 runs: 1 to 3 s each on 4 vCPUs, summing to 23 s.", "Its runs, timed or not, include those on the perfect crystal, and the semilocal search for the defect's structures."]}}